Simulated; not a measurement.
{"series": "Responses to fields and strains: AlN with 4 X on cation sites and 4 Ti on cation sites, in a cell of 48 formula units, as a film at +1% strain", "what_changes": "the element X", "about": "These values are gathered from the members' own records, and the series may have further members that aren't given here. A pair of members is compared in the methods that have both. The methods disagree on it if two put it in opposite orders, each by more than any stated margin, and it's otherwise too close to tell if one is within that margin. Signs are counted likewise. A percentage is null where the mean size is within the margin. Agreement between methods doesn't show that they're right.", "quantities": [{"quantity": "the wurtzite phase's static permittivity along c", "methods_and_checks": ["DFT, for one domain at 0 K, from structures that the learned potential PET-MAD proposed. Each functional has its own relaxations. Against measurements, the static permittivity of stress-free cells in r²SCAN+rVV10 had errors of −35 to +15% (9 values) in AlN and its alloys."], "members": [{"member": "Mg", "r²SCAN+rVV10": 11.29, "r²SCAN": 11.3, "PBEsol": 12.21, "LDA": 11.95}, {"member": "Ca", "r²SCAN+rVV10": 11.58, "r²SCAN": 11.62, "PBEsol": 12.5, "LDA": 12.2}, {"member": "Zn", "r²SCAN+rVV10": 11.87, "r²SCAN": 11.89, "PBEsol": 12.81, "LDA": 12.51}], "agreement": {"margin": 0.05, "all methods": {"on_each_member's_sign": {"agree": 3, "disagree": 0}, "on_each_pair's_order": {"agree": 3, "disagree": 0}}, "r²SCAN against r²SCAN+rVV10": {"on_each_member's_sign": {"agree": 3, "disagree": 0}, "on_each_pair's_order": {"agree": 3, "disagree": 0}, "mean_difference": 0.0233, "mean_absolute_difference_as_percent_of_the_mean_size": 0.2, "mean_absolute_difference_in_changes_between_members_as_percent_of_their_mean_size": 5.2}, "PBEsol against r²SCAN+rVV10": {"on_each_member's_sign": {"agree": 3, "disagree": 0}, "on_each_pair's_order": {"agree": 3, "disagree": 0}, "mean_difference": 0.927, "mean_absolute_difference_as_percent_of_the_mean_size": 8.0, "mean_absolute_difference_in_changes_between_members_as_percent_of_their_mean_size": 3.4}, "LDA against r²SCAN+rVV10": {"on_each_member's_sign": {"agree": 3, "disagree": 0}, "on_each_pair's_order": {"agree": 3, "disagree": 0}, "mean_difference": 0.64, "mean_absolute_difference_as_percent_of_the_mean_size": 5.5, "mean_absolute_difference_in_changes_between_members_as_percent_of_their_mean_size": 6.9}}}, {"quantity": "the wurtzite phase's e33, in C/m²", "methods_and_checks": ["DFT, for one domain at 0 K, from structures that the learned potential PET-MAD proposed. Each functional has its own relaxations. Against measurements, the constants e of stress-free cells in r²SCAN+rVV10 had errors of −13 to +24% (14 values) in AlN and its alloys."], "members": [{"member": "Mg", "r²SCAN+rVV10": 2.08, "r²SCAN": 2.02, "PBEsol": 2.2, "LDA": 2.3}, {"member": "Ca", "r²SCAN+rVV10": 1.91, "r²SCAN": 1.86, "PBEsol": 2.04, "LDA": 2.13}, {"member": "Zn", "r²SCAN+rVV10": 1.98, "r²SCAN": 1.91, "PBEsol": 2.1, "LDA": 2.19}], "agreement": {"margin": 0.015, "all methods": {"on_each_member's_sign": {"agree": 3, "disagree": 0}, "on_each_pair's_order": {"agree": 3, "disagree": 0}}, "r²SCAN against r²SCAN+rVV10": {"on_each_member's_sign": {"agree": 3, "disagree": 0}, "on_each_pair's_order": {"agree": 3, "disagree": 0}, "mean_difference": -0.06, "mean_absolute_difference_as_percent_of_the_mean_size": 3.0, "mean_absolute_difference_in_changes_between_members_as_percent_of_their_mean_size": 11.8}, "PBEsol against r²SCAN+rVV10": {"on_each_member's_sign": {"agree": 3, "disagree": 0}, "on_each_pair's_order": {"agree": 3, "disagree": 0}, "mean_difference": 0.123, "mean_absolute_difference_as_percent_of_the_mean_size": 6.2, "mean_absolute_difference_in_changes_between_members_as_percent_of_their_mean_size": 5.9}, "LDA against r²SCAN+rVV10": {"on_each_member's_sign": {"agree": 3, "disagree": 0}, "on_each_pair's_order": {"agree": 3, "disagree": 0}, "mean_difference": 0.217, "mean_absolute_difference_as_percent_of_the_mean_size": 10.9, "mean_absolute_difference_in_changes_between_members_as_percent_of_their_mean_size": 5.9}}}, {"quantity": "the wurtzite phase's d33 with its plane clamped, in pm/V", "methods_and_checks": ["DFT, for one domain at 0 K, from structures that the learned potential PET-MAD proposed. Each functional has its own relaxations. Against measurements, the constants d of stress-free cells in r²SCAN+rVV10 had errors of −22 to +28% (9 values) in AlN and its alloys."], "members": [{"member": "Mg", "r²SCAN+rVV10": 7.38, "r²SCAN": 7.12, "PBEsol": 8.63, "LDA": 8.68}, {"member": "Ca", "r²SCAN+rVV10": 7.01, "r²SCAN": 6.79, "PBEsol": 8.28, "LDA": 8.32}, {"member": "Zn", "r²SCAN+rVV10": 6.53, "r²SCAN": 6.3, "PBEsol": 7.61, "LDA": 7.62}], "agreement": {"margin": 0.05, "all methods": {"on_each_member's_sign": {"agree": 3, "disagree": 0}, "on_each_pair's_order": {"agree": 3, "disagree": 0}}, "r²SCAN against r²SCAN+rVV10": {"on_each_member's_sign": {"agree": 3, "disagree": 0}, "on_each_pair's_order": {"agree": 3, "disagree": 0}, "mean_difference": -0.237, "mean_absolute_difference_as_percent_of_the_mean_size": 3.4, "mean_absolute_difference_in_changes_between_members_as_percent_of_their_mean_size": 4.7}, "PBEsol against r²SCAN+rVV10": {"on_each_member's_sign": {"agree": 3, "disagree": 0}, "on_each_pair's_order": {"agree": 3, "disagree": 0}, "mean_difference": 1.2, "mean_absolute_difference_as_percent_of_the_mean_size": 17.2, "mean_absolute_difference_in_changes_between_members_as_percent_of_their_mean_size": 22.4}, "LDA against r²SCAN+rVV10": {"on_each_member's_sign": {"agree": 3, "disagree": 0}, "on_each_pair's_order": {"agree": 3, "disagree": 0}, "mean_difference": 1.23, "mean_absolute_difference_as_percent_of_the_mean_size": 17.7, "mean_absolute_difference_in_changes_between_members_as_percent_of_their_mean_size": 25.9}}}, {"quantity": "the wurtzite phase's thickness coupling kt², in %", "methods_and_checks": ["DFT, for one domain at 0 K, from structures that the learned potential PET-MAD proposed. Each functional has its own relaxations. Against measurements, the coupling of stress-free cells in r²SCAN+rVV10 had errors of −4 to +94% (7 values) in AlN and its alloys."], "members": [{"member": "Mg", "r²SCAN+rVV10": 13.3, "r²SCAN": 12.6, "PBEsol": 15.0, "LDA": 15.9}, {"member": "Ca", "r²SCAN+rVV10": 11.6, "r²SCAN": 10.9, "PBEsol": 13.3, "LDA": 14.1}, {"member": "Zn", "r²SCAN+rVV10": 11.0, "r²SCAN": 10.3, "PBEsol": 12.3, "LDA": 13.1}], "agreement": {"margin": 0.15, "all methods": {"on_each_member's_sign": {"agree": 3, "disagree": 0}, "on_each_pair's_order": {"agree": 3, "disagree": 0}}, "r²SCAN against r²SCAN+rVV10": {"on_each_member's_sign": {"agree": 3, "disagree": 0}, "on_each_pair's_order": {"agree": 3, "disagree": 0}, "mean_difference": -0.7, "mean_absolute_difference_as_percent_of_the_mean_size": 5.8, "mean_absolute_difference_in_changes_between_members_as_percent_of_their_mean_size": 0.0}, "PBEsol against r²SCAN+rVV10": {"on_each_member's_sign": {"agree": 3, "disagree": 0}, "on_each_pair's_order": {"agree": 3, "disagree": 0}, "mean_difference": 1.57, "mean_absolute_difference_as_percent_of_the_mean_size": 13.1, "mean_absolute_difference_in_changes_between_members_as_percent_of_their_mean_size": 17.4}, "LDA against r²SCAN+rVV10": {"on_each_member's_sign": {"agree": 3, "disagree": 0}, "on_each_pair's_order": {"agree": 3, "disagree": 0}, "mean_difference": 2.4, "mean_absolute_difference_as_percent_of_the_mean_size": 20.1, "mean_absolute_difference_in_changes_between_members_as_percent_of_their_mean_size": 21.7}}}, {"quantity": "the wurtzite phase's C33, in GPa", "methods_and_checks": ["DFT, for one domain at 0 K, from structures that the learned potential PET-MAD proposed. Each functional has its own relaxations. Against measurements, the stiffness of stress-free cells in r²SCAN+rVV10 had errors of −16 to +14% (19 values) in AlN and its alloys."], "members": [{"member": "Mg", "r²SCAN+rVV10": 282.0, "r²SCAN": 284.0, "PBEsol": 255.0, "LDA": 265.0}, {"member": "Ca", "r²SCAN+rVV10": 273.0, "r²SCAN": 274.0, "PBEsol": 247.0, "LDA": 256.0}, {"member": "Zn", "r²SCAN+rVV10": 303.0, "r²SCAN": 304.0, "PBEsol": 276.0, "LDA": 288.0}], "agreement": {"margin": 1.5, "all methods": {"on_each_member's_sign": {"agree": 3, "disagree": 0}, "on_each_pair's_order": {"agree": 3, "disagree": 0}}, "r²SCAN against r²SCAN+rVV10": {"on_each_member's_sign": {"agree": 3, "disagree": 0}, "on_each_pair's_order": {"agree": 3, "disagree": 0}, "mean_difference": 1.33, "mean_absolute_difference_as_percent_of_the_mean_size": 0.5, "mean_absolute_difference_in_changes_between_members_as_percent_of_their_mean_size": 3.3}, "PBEsol against r²SCAN+rVV10": {"on_each_member's_sign": {"agree": 3, "disagree": 0}, "on_each_pair's_order": {"agree": 3, "disagree": 0}, "mean_difference": -26.7, "mean_absolute_difference_as_percent_of_the_mean_size": 9.3, "mean_absolute_difference_in_changes_between_members_as_percent_of_their_mean_size": 3.3}, "LDA against r²SCAN+rVV10": {"on_each_member's_sign": {"agree": 3, "disagree": 0}, "on_each_pair's_order": {"agree": 3, "disagree": 0}, "mean_difference": -16.3, "mean_absolute_difference_as_percent_of_the_mean_size": 5.7, "mean_absolute_difference_in_changes_between_members_as_percent_of_their_mean_size": 6.7}}}]}